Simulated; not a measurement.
{"series": "Crystals of M(C9H13)(C5H5)Cl2 (C9H13 is CCCCc1ccc[cH-]1; C5H5 is c1cc[cH-]c1)", "what_changes": "the metal M, or the crystal's form", "about": "These values are gathered from the members' own records, and the series may have further members that aren't given here. A pair of members is compared in the methods that have both. The methods disagree on it if two put it in opposite orders, each by more than any stated margin, and it's otherwise too close to tell if one is within that margin. Signs are counted likewise. A percentage is null where the mean size is within the margin. Agreement between methods doesn't show that they're right.", "quantities": [{"quantity": "the static energy of sublimation, in kJ/mol", "methods_and_checks": ["Plane-wave PAW DFT in VASP 6.6.1, at 520 eV, without spin–orbit coupling. rev-vdW-DF2 relaxed the crystal, with its cell and in its starting symmetry unless a mode at Γ proved clearly unstable, and the free molecule. r²SCAN-D4, r²SCAN+rVV10 and, in all but the dearest crystals, PBE0-D4 are single points on those structures. The compound is taken to stay this crystal and to evaporate whole: melting, other crystal forms, the loss of a ligand and decomposition weren't calculated, so a value doesn't show that it can be sublimed. In a check against measurements, rev-vdW-DF2 met our marks for enthalpies and temperatures, but missed our mark for changes between like compounds. They're mostly halides, carbonyls, cyclopentadienyls and β-diketonates, with no amide or alkoxide. Some vibrations, single points and gases' shapes were redone after its first scores. On 69 measured crystals the enthalpy's mean error was 13% in rev-vdW-DF2, 13% in r²SCAN-D4, 19% in r²SCAN+rVV10 and 11% in PBE0-D4, with biases of +8%, +3%, +17% and +3%. Part of that is the measurements', as two of one compound differ by 13% on average, in the 39 that have several. In rev-vdW-DF2 the change between 92 like pairs was off by 14 kJ/mol (81% of its mean size), with the right sign in 40 of the 53 changes of 10 kJ/mol or more. On 29, the kelvins at which a measured pressure is reached were off by 8%, 12%, 8% and 12%, in that order of methods, and the pressures by a mean 1.0, 1.6, 1.0 and 1.7 powers of ten. For the 16 metal-organics, hypothetical packings included, log10 of the calculated pressure over the measured one averaged +1.2, +1.9, +0.1 and +2.4, and 9 M(acac)3's entropies of sublimation were 12 to 20% too high, which r²SCAN+rVV10's high enthalpies offset. Hypothetical packings were off by 24% in 25 enthalpies and 15% in 6 temperatures, in rev-vdW-DF2. The worst temperature, ZrBr4's, was off by -44%."], "members": [{"member": "Ti(C9H13)(C5H5)Cl2 in Pna2_1, hypothetical, packed as its analogue in COD 1504419", "rev-vdW-DF2": 135.0, "r²SCAN-D4": 118.0, "r²SCAN+rVV10": 137.1, "PBE0-D4": 119.3}, {"member": "Zr(C9H13)(C5H5)Cl2 in Pna2_1, COD 1504419", "rev-vdW-DF2": 129.9, "r²SCAN-D4": 111.0, "r²SCAN+rVV10": 131.0, "PBE0-D4": 113.0}, {"member": "Hf(C9H13)(C5H5)Cl2 in Pna2_1, hypothetical, packed as its analogue in COD 1504419", "rev-vdW-DF2": 129.4, "r²SCAN-D4": 109.8, "r²SCAN+rVV10": 130.2, "PBE0-D4": 112.1}], "agreement": {"margin": 2.0, "all methods": {"on_each_member's_sign": {"agree": 3, "disagree": 0}, "on_each_pair's_order": {"agree": 2, "disagree": 0, "too_close_to_tell": 1}}, "r²SCAN-D4 against rev-vdW-DF2": {"on_each_member's_sign": {"agree": 3, "disagree": 0}, "on_each_pair's_order": {"agree": 2, "disagree": 0, "too_close_to_tell": 1}, "mean_difference": -18.5, "mean_absolute_difference_as_percent_of_the_mean_size": 14.1, "mean_absolute_difference_in_changes_between_members_as_percent_of_their_mean_size": 46.4}, "r²SCAN+rVV10 against rev-vdW-DF2": {"on_each_member's_sign": {"agree": 3, "disagree": 0}, "on_each_pair's_order": {"agree": 2, "disagree": 0, "too_close_to_tell": 1}, "mean_difference": 1.33, "mean_absolute_difference_as_percent_of_the_mean_size": 1.0, "mean_absolute_difference_in_changes_between_members_as_percent_of_their_mean_size": 23.2}, "PBE0-D4 against rev-vdW-DF2": {"on_each_member's_sign": {"agree": 3, "disagree": 0}, "on_each_pair's_order": {"agree": 2, "disagree": 0, "too_close_to_tell": 1}, "mean_difference": -16.6, "mean_absolute_difference_as_percent_of_the_mean_size": 12.7, "mean_absolute_difference_in_changes_between_members_as_percent_of_their_mean_size": 28.6}}}]}